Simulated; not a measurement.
{"formula": "Sn2Sb2Te5", "space_group": "P-3m1", "property": "one free layer's structure and bands, and the energy to peel it off the crystal", "method": {"name": "r²SCAN+rVV10, with HSE06 for the gap that is marked so", "program": "dft", "known_error": "In our tests its exfoliation energies lay within the wide scatter of measurements for three crystals and 35% under the one measurement for a fourth, the gaps of 11 monolayers were on average a fifth narrower than tunnelling spectra give on a substrate (which itself narrows them), and the ionisation energies of three dichalcogenides were within 0.15 eV of the usual values on a substrate, so that with the narrow gaps their affinities came out 0.4 to 0.6 eV too large, while wide-gap BN's ionisation energy was 1.5 eV too small. Those tests were all without HSE06."}, "notes": ["The layer's other figures leave out spin–orbit coupling.", "The shortest contact between the crystal's layers is Te–Te.", "The layer was relaxed with about 14 Å of vacuum between its images, keeping its symmetry, and wasn't tested for distortions or unstable vibrations. Its cell is converged to about 0.3% by its stress, with any steps made between relaxations in fixed cells.", "The space group and the ground state are the bulk crystal's, as are the sizes of the errors in the later notes, though their warnings about the method hold for the layer too."], "caution": "Some of these results are doubtful; see the notes after them.", "values": {"exfoliation_energy_meV_per_Å2": 19.6, "exfoliation_energy_meV_per_atom": 35, "layer_band_gap_eV": 0.07, "layer_gap_is_direct": null, "layer_least_direct_gap_eV": 0.14, "layer_least_direct_gap_at": "Γ", "layer_band_gap_hse06_eV": 0.22, "layer_band_gap_with_spin_orbit_eV": 0.0, "layer_ionisation_energy_eV": 4.91, "layer_electron_affinity_eV": 4.84, "layer_magnetic_order": "none", "layer_thickness_between_outermost_nuclei_Å": 15.14, "layer_strain_when_freed_percent": -0.5, "layer_spacing_in_the_crystal_Å": 18.01, "shortest_contact_between_layers_Å": 3.92}, "structure": {"free_layer": {"layer_group_in_its_standard_setting": "p-3m1", "cell": {"a": 4.318, "b": 4.318, "gamma": 120.0}, "columns": ["element", "x", "y", "height_Å"], "atoms": [["Sn", 0.0, 0.0, -5.997], ["Sn", 0.0, 0.0, 5.997], ["Sb", 0.3333, 0.6667, -1.956], ["Sb", 0.6667, 0.3333, 1.956], ["Te", 0.3333, 0.6667, -7.569], ["Te", 0.6667, 0.3333, -3.66], ["Te", 0.0, 0.0, 0.0], ["Te", 0.3333, 0.6667, 3.66], ["Te", 0.6667, 0.3333, 7.569]], "relaxed_in": "r²SCAN+rVV10"}, "bulk_crystal": {"cell": {"a": 4.338, "c": 18.012}, "sites": [["Sn", "2c", 0, 0, 0.3293], ["Sb", "2d", "1/3", "2/3", 0.1075], ["Te", "1a", 0, 0, 0], ["Te", "2d", "1/3", "2/3", 0.4164], ["Te", "2d", "1/3", "2/3", 0.7983]], "relaxed_in": "r²SCAN+rVV10", "starting_structure": "a calculated one from the Alexandria database"}}, "ground_state": {"method": "r²SCAN+rVV10", "program": "dft", "energy_above_hull_meV_per_atom": 16, "magnetic_order": "none"}, "notes_on_the_results": {"notes": ["Those differ slightly, which adds to the error of any difference between the runs, and can by itself fail a check.", "The layer's gap comes out indirect, with its valence top at a point 0.2 of the way from Γ to M and its conduction bottom at Γ, but by under 0.1 eV, too little for the method to settle.", "In HSE06, by the DFT code, at the same positions and without spin–orbit coupling, the layer's gap is 0.22 eV, direct or nearly so. The crystal's gap in HSE06 is zero.", "In the DFT code's r²SCAN+rVV10, the layer's gap is none, or under 0.05 eV, with spin–orbit coupling and 0.07 eV without. The coupling may have inverted the bands, which wasn't tested.", "The remaining notes are on the crystal's structure and ground state.", "The ground state's bands, in r²SCAN+rVV10, touch or overlap only slightly, and that functional can close a real gap.", "Spin–orbit coupling takes the ground state's density of states at the Fermi level from 0.07 to 0.03 per eV per atom."]}, "run_times": {"this_property": ["r²SCAN+rVV10 single point, 5 runs (9 atoms, 676 k-points): 12 to 36 s each on 16 vCPUs (AMD EPYC), summing to 1.9 min.", "r²SCAN+rVV10 single point, 3 runs (9 atoms): from 12 s (144 k-points) to 18 s (169 k-points, cell with vacuum) on 4 vCPUs (AMD EPYC), summing to 43 s.", "r²SCAN+rVV10 relaxation in a fixed cell, 3 runs (9 atoms, 169 k-points, cell with vacuum): from 11 s to 12 s (both of those: 5 steps) on 16 vCPUs (AMD EPYC), summing to 35 s.", "r²SCAN+rVV10 single point with band energies, 6 runs (9 atoms): from 9 s (169 k-points, bands at 22 k-points, cell with vacuum) to 14 s (144 k-points, bands at 61 k-points) on 16 vCPUs (AMD EPYC), summing to 68 s.", "HSE06 single point with band energies, 2 runs (9 atoms, 49 k-points, cell with vacuum): 39 s (bands at 4 k-points) and 50 s (bands at 3 k-points) on 16 vCPUs (AMD EPYC).", "HSE06 single point with band energies (9 atoms, 72 k-points, bands at 6 k-points): 3.0 min on 16 vCPUs (AMD EPYC).", "r²SCAN+rVV10+SOC single point with band energies (9 atoms, 144 k-points, bands at 12 k-points): 26 s on 16 vCPUs (AMD EPYC).", "Together these used 2.3 vCPU-hours."]}}